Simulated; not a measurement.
{"formula": "Sc3Cu2Au", "space_group": "P-3m1", "property": "Mössbauer parameters", "of": {"nucleus": "197Au"}, "method": {"name": "r²SCAN", "program": "dft", "known_error": "Those of linear gold(I) were 11 to 38% too small, and those of square-planar gold(III) up to 1.9 mm/s off, most of all where the measured one is near zero."}, "notes": ["Spin–orbit coupling is left out, which can move the gradients at and beside Au. In our tests it moved some heavy elements' by next to nothing, and Bi's in Bi₂Se₃ by over half.", "The line was fitted to shifts from −1.47 to +2.45 mm/s, so one outside that range may be further off."], "values": {"sites": {"Au": {"isomer_shift_mm_per_s": null, "quadrupole_splitting_mm_per_s": -0.05, "Vzz_1e21_V_per_m2": -0.51, "asymmetry": 0, "Vzz_axis": "along c (towards a neighbouring Sc)"}}}, "structure": {"cell": {"a": 4.652, "c": 11.415}, "sites": [["Sc", "2c", 0, 0, 0.2436], ["Sc", "2d", "1/3", "2/3", 0.0786], ["Sc", "2d", "1/3", "2/3", 0.5841], ["Cu", "1a", 0, 0, 0], ["Cu", "1b", 0, 0, 0.5], ["Cu", "2d", "1/3", "2/3", 0.8379], ["Au", "2d", "1/3", "2/3", 0.3321]], "relaxed_in": "r²SCAN", "starting_structure": "a calculated one from the Alexandria database"}, "ground_state": {"method": "r²SCAN", "program": "dft", "energy_above_hull_meV_per_atom": 12, "magnetic_order": "none"}, "notes_on_the_results": {"notes": ["The parameters are for atoms at rest. Velocities are for the γ ray of 77.3 keV. The splitting has the sign of eQVzz, for the ground level's tabulated quadrupole moment Q of +547 mb (Stone, IAEA, INDC(NDS)-0833, 2021).", "At Au the isomer shift comes out as +6.27 mm/s.", "At Au, a coarser mesh of k-points changes the quadrupole splitting by 0.01 mm/s.", "By Löwdin's projections in the DFT code, Au's d orbitals hold 9.55 electrons, and dxy + dx²−y² − (dxz + dyz)/2 − dz² is 0.00, with z along the axis of Vzz. These counts move charge from anions to cations, so they compare only between sites with like neighbours, and to about 0.03 electron. A positive imbalance makes Vzz more positive, but uneven p orbitals, which aren't counted, often outweigh it.", "The isomer shift is against a source in Pt, from the density at the nucleus by a straight line that is fitted to the measured shifts of 12 sites. It misses those by nearly a fifth of their range, so the shift isn't given as a value."]}, "run_times": {"this_property": ["r²SCAN single point with electric field gradients (12 atoms, 1,125 k-points): 52 s on 4 vCPUs (Intel Xeon).", "r²SCAN single point with electric field gradients on a coarser k-mesh as a check (12 atoms, 540 k-points): 85 s on 4 vCPUs (Intel Xeon).", "r²SCAN single point (12 atoms, 540 k-points): 64 s on 4 vCPUs (Intel Xeon).", "Together these used 13 vCPU-minutes."]}}